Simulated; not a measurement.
{"material": "amorphous Ge₁₄Te₃₄Se₃₀S₂₂", "family": "infrared chalcogenide glasses", "design": {"base": "Te", "second": "Se", "second_percent": 30, "third": "Ge", "third_percent": 14, "fourth": "S", "fourth_percent": 22}, "nominal_atomic_percent": {"Ge": 14.0, "S": 22.0, "Se": 30.0, "Te": 34.0}, "method": "One cell of this glass, which learned potentials quenched from the melt and DFT then relaxed. One cell's values scatter about the glass's. The melts were cooled under a load, which was chosen to bring six trial glasses near their measured densities. So fast a quench leaves more disorder than a real glass has, and the composition may really crystallise or unmix. The cells were relaxed in r²SCAN+rVV10 at one k-point, without spin, first by VASP and then more tightly by our DFT code, which moved this cell's atoms by up to 0.25 Å. The density, the neighbours, the spectrum and HSE06's levels are our DFT code's, of the cells as it left them. The moduli, the formation energy and any dielectric constant are VASP's, of the cells as VASP had left them. A cell counts as relaxed if no force is over 0.15 eV/Å. A learned potential proposes how the ions follow a strain or a field, and directions in which it slides are pinned. That can leave one cell's modulus a fifth too high. The moduli are Voigt's averages, an upper bound. Neighbours are counted within 0.4 Å of the sum of their covalent radii but not across four-membered rings, and their means are over the atoms. The mean bond length averages each kind of bond's median. The formation energy is from the elements' crystals and molecules, whose runs had their own cutoff and k-meshes, with no correction. The electrons' responses are plain r²SCAN's. The spectrum is our DFT code's, of independent electrons on a 2×2×2 mesh, with the empty bands raised by HSE06's shift. Tauc's line is fitted where α is 100,000 to 400,000 per cm. The index is at 1550 nm, from that spectrum alone. The index leaves out the defects' absorption, below the Tauc gap or under 0.25 eV in r²SCAN. From that cut up to the foot of the range of Tauc's fit, or to 0.2 eV above the cut if that is higher, ε₂ is capped by a curve of Tauc's form, (1 − cut/E)², which is scaled to meet the spectrum there, so that ε₂ falls to zero with no step. That shape is a choice. The cut, and the share of ε₂ that the cap keeps, are the whole glass's. A nearly gapless cell's index can be a fifth from the others'. In plain r²SCAN this cell's gap is 0.28 eV at Γ, but 0.21 eV on the spectrum's mesh, so a gap at Γ overstates its band gap.", "check_against_measurements": {"summary": "Against measurements on chalcogenide films and glasses, this method's mean error, and its root-mean-square error in a change, were: density 3% low and 4% (32 cases, and 1 with no value); Young's modulus 14% low and 20% (32 cases); index 7% high and 11% (18 cases); dielectric constant κ 4% high and 24% (8 cases, and 2 with no value); Tauc gap 22% low and 29% (27 cases). Over amorphous materials of all sorts, they were 1% high and 2% for 50 bond lengths, and 1% high and 13% for 53 coordination numbers. Between like materials the Tauc gap did no better than predicting no change. There were too few cases to judge dielectric constant κ. No formation energy or thermal conductivity was compared. The check didn't have the cap on the spectrum, or our DFT code's relaxation, spectra and levels, so the errors with those are untested.", "properties": {"density": {"bar": "met", "least_change_taken_as_resolved": "10%"}, "Young's modulus": {"bar": "missed, with an error in a change of 20%, against a bar of 13% and 44% for predicting no change", "least_change_taken_as_resolved": "22%"}, "refractive index": {"bar": "missed, with an error in a change of 11%, against a bar of 3.5% and 22% for predicting no change", "least_change_taken_as_resolved": "13%"}, "mean bond length": {"bar": "missed, with an error in a change of 2.7% among films, against a bar of 2% and 22% for predicting no change", "least_change_taken_as_resolved": "4%"}, "mean coordination number": {"bar": "missed, with an error in a change of 13% (15% among films), against a bar of 10% and 69% for predicting no change", "least_change_taken_as_resolved": "17%"}}, "failed": {"Tauc gap, between like materials": "an error in a change of 29%, against a bar of 9% and 24% for predicting no change"}}, "atoms_in_the_cell": {"Ge": 14, "S": 22, "Se": 30, "Te": 34}, "density_g_per_cm3": 4.393, "mean_coordination": 2.34, "mean_bond_length_angstrom": 2.458, "formation_energy_ev_per_atom": -0.034, "refractive_index": 2.998, "tauc_gap_ev": 1.19, "hse06_gap_between_levels_at_gamma_ev": 0.468, "failures": ["It gave no response to a field. As VASP had left it, its gap in r²SCAN is under 0.25 eV, which is too narrow for a finite field.", "It gave no elastic constants. They came out unstable, which this method's noise can cause."], "structure_from_the_learned_potential": {"cubic_cell_side_angstrom": 14.588, "positions_angstrom": {"Ge": [[6.375, 5.103, 7.565], [3.025, 3.445, 2.583], [5.738, 6.157, 2.558], [13.05, 0.895, 4.02], [1.355, 0.515, 3.615], [3.672, 3.349, 13.537], [5.094, 1.966, 8.487], [7.314, 4.203, 4.863], [12.505, 5.914, 13.738], [5.695, 6.048, 13.672], [12.021, 7.533, 2.306], [7.981, 0.331, 7.824], [0.634, 3.939, 11.278], [13.219, 9.443, 12.64]], "S": [[5.682, 0.535, 10.105], [11.77, 3.846, 8.239], [0.656, 6.023, 12.0], [6.352, 7.377, 0.738], [3.554, 5.523, 13.948], [13.574, 8.572, 1.181], [0.056, 14.544, 5.325], [14.4, 1.39, 2.263], [7.746, 5.971, 3.526], [6.305, 1.347, 6.703], [12.844, 10.111, 10.576], [11.802, 7.692, 12.598], [11.976, 4.313, 12.156], [5.77, 2.801, 12.846], [5.552, 3.992, 9.308], [2.33, 13.423, 2.507], [13.429, 2.882, 12.204], [2.955, 1.609, 7.98], [5.178, 4.006, 2.224], [0.837, 9.096, 12.409], [8.399, 4.5, 6.807], [10.205, 8.707, 2.844]], "Se": [[3.904, 7.657, 2.983], [5.213, 12.688, 0.371], [2.555, 2.566, 11.604], [0.924, 4.286, 8.934], [7.84, 1.18, 10.029], [11.23, 5.606, 1.117], [3.353, 7.091, 8.602], [11.122, 1.835, 8.876], [7.68, 12.591, 7.784], [13.081, 6.888, 4.355], [6.51, 7.319, 8.406], [12.099, 2.956, 4.695], [12.494, 10.855, 14.478], [7.134, 4.19, 13.899], [1.23, 4.974, 2.892], [0.236, 5.648, 14.132], [7.37, 10.437, 1.779], [11.128, 6.091, 5.357], [1.815, 8.971, 14.39], [3.135, 1.887, 4.376], [6.136, 7.107, 11.615], [2.708, 9.418, 6.54], [2.294, 12.532, 7.927], [11.28, 14.048, 3.689], [9.582, 2.927, 2.156], [10.039, 1.065, 6.87], [2.52, 2.168, 0.628], [8.825, 12.419, 13.187], [9.827, 9.801, 9.77], [5.094, 4.617, 5.632]], "Te": [[11.948, 13.11, 13.27], [13.41, 10.652, 7.122], [14.558, 13.692, 12.452], [5.688, 13.255, 4.325], [7.355, 10.318, 10.231], [6.456, 14.574, 1.623], [3.886, 8.197, 11.007], [3.426, 13.891, 13.484], [3.744, 11.766, 11.717], [8.076, 1.848, 3.942], [9.988, 8.2, 6.21], [2.411, 11.311, 4.773], [7.289, 14.52, 13.286], [2.199, 6.666, 4.581], [0.595, 9.884, 3.103], [13.613, 3.485, 6.71], [0.339, 12.301, 1.602], [11.136, 13.044, 9.806], [8.262, 12.518, 5.156], [7.582, 10.178, 12.982], [0.837, 6.826, 8.717], [11.748, 12.937, 7.067], [5.005, 10.747, 3.368], [4.753, 10.662, 7.484], [9.01, 12.277, 2.191], [10.637, 0.927, 0.921], [11.214, 10.916, 3.378], [2.52, 14.4, 9.598], [13.694, 14.067, 9.784], [4.167, 9.818, 13.701], [10.214, 7.476, 8.861], [6.632, 8.869, 6.368], [0.309, 11.086, 9.392], [9.581, 1.504, 12.978]]}}, "structure_relaxed_by_dft": {"cubic_cell_side_angstrom": 14.715, "positions_angstrom": {"Ge": [[6.322, 5.118, 7.605], [2.962, 3.467, 2.548], [5.673, 6.198, 2.521], [13.262, 0.732, 4.158], [1.437, 0.414, 3.647], [3.637, 3.356, 13.656], [5.081, 1.94, 8.563], [7.269, 4.272, 4.872], [12.69, 6.054, 13.847], [5.708, 6.031, 13.772], [12.225, 7.608, 2.337], [8.009, 0.468, 7.93], [0.598, 3.962, 11.402], [13.429, 9.612, 12.783]], "S": [[5.76, 0.595, 10.226], [11.748, 3.996, 8.097], [0.725, 6.066, 12.048], [6.341, 7.397, 0.695], [3.554, 5.536, 14.028], [13.838, 8.599, 1.253], [0.217, 14.658, 5.456], [14.525, 1.12, 2.305], [7.701, 5.992, 3.482], [6.298, 1.377, 6.76], [12.86, 10.336, 10.771], [11.965, 7.894, 12.802], [12.113, 4.543, 12.213], [5.732, 2.765, 13.007], [5.432, 4.012, 9.324], [2.508, 13.468, 2.588], [13.47, 3.004, 12.342], [2.936, 1.524, 8.074], [5.118, 4.04, 2.224], [0.887, 9.143, 12.477], [8.338, 4.494, 6.827], [10.352, 8.75, 2.73]], "Se": [[3.847, 7.707, 2.943], [5.441, 12.707, 0.405], [2.562, 2.615, 11.677], [0.769, 4.231, 9.033], [7.863, 1.405, 10.108], [11.527, 5.635, 1.146], [3.349, 7.056, 8.755], [11.08, 2.094, 8.962], [7.691, 12.861, 7.893], [13.167, 6.958, 4.437], [6.572, 7.304, 8.463], [12.389, 2.902, 4.589], [12.891, 11.016, 14.675], [7.095, 4.138, 14.066], [1.191, 5.008, 2.895], [0.286, 5.784, 14.203], [7.506, 10.673, 1.744], [11.163, 6.083, 5.318], [1.851, 9.002, 14.475], [3.148, 1.918, 4.332], [6.148, 7.089, 11.714], [2.583, 9.502, 6.663], [2.295, 12.544, 8.104], [11.497, 13.953, 4.12], [9.536, 3.238, 2.164], [10.094, 1.155, 6.987], [2.367, 2.245, 0.593], [9.023, 12.448, 13.187], [9.831, 10.029, 9.439], [5.058, 4.66, 5.646]], "Te": [[12.328, 13.315, 13.578], [13.221, 10.765, 7.217], [14.666, 14.2, 12.501], [5.777, 13.389, 4.335], [7.428, 10.301, 10.263], [6.694, 14.658, 1.621], [3.919, 8.177, 11.111], [3.602, 13.989, 13.745], [3.774, 11.897, 11.956], [8.131, 1.979, 3.935], [9.928, 8.135, 6.119], [2.561, 11.342, 4.83], [7.414, 14.506, 13.455], [2.208, 6.642, 4.566], [0.799, 9.888, 3.092], [13.67, 3.447, 6.738], [0.652, 12.261, 1.518], [11.225, 13.227, 10.023], [8.336, 12.811, 5.323], [7.805, 10.242, 12.991], [0.841, 6.775, 8.793], [11.776, 13.227, 7.183], [5.217, 10.784, 3.525], [4.729, 10.58, 7.605], [9.262, 12.375, 2.294], [10.697, 1.315, 0.978], [11.359, 10.891, 3.504], [2.529, 14.468, 9.689], [13.775, 14.118, 9.801], [4.192, 9.917, 13.83], [10.366, 7.635, 8.816], [6.511, 8.851, 6.395], [0.166, 11.158, 9.388], [9.657, 1.46, 13.163]]}}, "structure_as_vasp_had_left_it": {"cubic_cell_side_angstrom": 14.726, "positions_angstrom": {"Ge": [[6.381, 5.116, 7.613], [2.95, 3.475, 2.559], [5.677, 6.207, 2.528], [13.219, 0.775, 4.102], [1.397, 0.428, 3.637], [3.626, 3.361, 13.671], [5.149, 1.937, 8.556], [7.286, 4.266, 4.863], [12.667, 6.09, 13.889], [5.701, 6.034, 13.789], [12.211, 7.669, 2.374], [8.052, 0.384, 7.922], [0.554, 3.963, 11.459], [13.432, 9.62, 12.764]], "S": [[5.777, 0.559, 10.216], [11.729, 3.954, 8.078], [0.694, 6.074, 12.099], [6.335, 7.407, 0.7], [3.541, 5.544, 14.048], [13.799, 8.678, 1.256], [0.137, 14.664, 5.416], [14.522, 1.148, 2.265], [7.708, 6.002, 3.485], [6.363, 1.351, 6.756], [12.989, 10.245, 10.679], [11.948, 7.919, 12.81], [12.092, 4.556, 12.27], [5.721, 2.778, 13.004], [5.544, 3.993, 9.351], [2.475, 13.485, 2.587], [13.434, 3.018, 12.418], [2.994, 1.581, 8.043], [5.113, 4.046, 2.243], [0.886, 9.145, 12.513], [8.39, 4.502, 6.803], [10.356, 8.817, 2.859]], "Se": [[3.856, 7.715, 2.965], [5.416, 12.734, 0.391], [2.534, 2.625, 11.7], [0.697, 4.21, 9.087], [7.9, 1.303, 10.11], [11.463, 5.722, 1.164], [3.344, 7.014, 8.769], [11.115, 2.048, 8.961], [7.71, 12.792, 7.853], [13.199, 6.971, 4.444], [6.603, 7.302, 8.485], [12.43, 2.981, 4.544], [12.849, 11.074, 14.604], [7.085, 4.133, 14.081], [1.189, 5.028, 2.91], [0.253, 5.813, 14.253], [7.497, 10.679, 1.722], [11.198, 6.125, 5.355], [1.84, 9.029, 14.514], [3.117, 1.919, 4.342], [6.146, 7.11, 11.736], [2.608, 9.504, 6.682], [2.357, 12.617, 8.069], [11.391, 14.099, 4.023], [9.569, 3.218, 2.156], [10.161, 1.043, 7.005], [2.362, 2.249, 0.601], [8.993, 12.483, 13.193], [9.934, 9.922, 9.648], [5.082, 4.642, 5.678]], "Te": [[12.303, 13.35, 13.468], [13.346, 10.694, 7.219], [14.675, 14.266, 12.471], [5.76, 13.406, 4.335], [7.484, 10.309, 10.29], [6.664, 14.692, 1.622], [3.904, 8.163, 11.12], [3.57, 14.006, 13.745], [3.739, 11.91, 11.953], [8.154, 1.97, 3.928], [10.02, 8.201, 6.193], [2.559, 11.338, 4.838], [7.378, 14.541, 13.461], [2.225, 6.642, 4.592], [0.764, 9.897, 3.1], [13.669, 3.457, 6.722], [0.625, 12.281, 1.537], [11.292, 13.14, 10.046], [8.337, 12.781, 5.265], [7.768, 10.271, 13.036], [0.834, 6.752, 8.821], [11.851, 13.109, 7.242], [5.185, 10.803, 3.516], [4.765, 10.578, 7.617], [9.227, 12.412, 2.25], [10.672, 1.273, 0.952], [11.355, 11.007, 3.511], [2.53, 14.554, 9.654], [13.827, 14.097, 9.751], [4.178, 9.935, 13.833], [10.407, 7.56, 8.877], [6.574, 8.864, 6.433], [0.289, 11.173, 9.377], [9.631, 1.475, 13.142]]}}, "run_times": ["melt and quench on a learned NEP in LAMMPS, and an anneal on PET-MAD-S 1.6, 6 runs (100 atoms): 1,081 to 1,139 s each on 4 vCPUs (AMD EPYC).", "r²SCAN+rVV10 relaxation in our DFT code, 6 runs (100 atoms): 101 to 178 s each on 8 vCPUs (AMD EPYC).", "r²SCAN optical spectrum and HSE06 levels in our DFT code, 6 runs (100 atoms): 109 to 269 s each on 16 vCPUs (AMD EPYC)."]}